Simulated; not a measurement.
{"series": "infrared bands: on Si(100)-(2×1), with one OH and one H on each dimer, and every OH on the same side of the row: HfCl₄ loses one Cl after another, the first as it arrives from the gas", "what_changes": "the number of ligands already lost", "about": "These values are gathered from the members' own records, and the series may have further members that aren't given here. A pair of members is compared in the methods that have both. The methods disagree on it if two put it in opposite orders, each by more than any stated margin, and it's otherwise too close to tell if one is within that margin. Signs are counted likewise. A percentage is null where the mean size is within the margin. Agreement between methods doesn't show that they're right.", "quantities": [{"quantity": "the harmonic wavenumber of the highest heavy-atom stretch of Hal on M, after the step, in cm⁻¹", "methods_and_checks": ["Plane-wave PAW DFT on slabs in VASP 6.6.1, with each method's force constants at its own minimum, for the atoms around the named group alone. In the quantity's name, M stands for an added group's central atom, A for one of the face's own atoms other than C, N, O or a chalcogen, and Hal for a halogen. A mean is over r²SCAN+rVV10's modes of that motion, by our code's assignment, whatever their phase or intensity, so neither it nor a highest mode need be where a member's band peaks. The other methods' modes are matched to those. Anharmonicity, which these values lack, lowers a stretch of H by about 4%, or more if it's hydrogen-bonded. Against 31 measured bands of groups on semiconductors, r²SCAN+rVV10's wavenumbers (with anharmonicity for stretches of H, and otherwise harmonic) are a median 0.6% off, or 12 cm⁻¹, with 12 too high. 30 are within 6%, and the worst is 7% off. Of 23 differences of 20 cm⁻¹ or more between like bands, 23 have the right sign, and their median error is 30%. That passed our marks, which were a median of 2.5%, nine in ten within 6%, four signs in five, and differences to 50%."], "members": [{"member": "0", "note": "Here it's the highest heavy-atom stretch of Cl on Hf.", "r²SCAN+rVV10": 372.0, "rev-vdW-DF2": 360.0, "PBEsol": 369.0}, {"member": "1", "note": "Here it's the highest heavy-atom stretch of Cl on Hf.", "r²SCAN+rVV10": 389.0, "rev-vdW-DF2": 378.0, "PBEsol": 385.0}], "agreement": {"margin": 10.0, "all methods": {"on_each_member's_sign": {"agree": 2, "disagree": 0}, "on_each_pair's_order": {"agree": 1, "disagree": 0}}, "rev-vdW-DF2 against r²SCAN+rVV10": {"on_each_member's_sign": {"agree": 2, "disagree": 0}, "on_each_pair's_order": {"agree": 1, "disagree": 0}, "mean_difference": -11.5, "mean_absolute_difference_as_percent_of_the_mean_size": 3.0, "mean_absolute_difference_in_changes_between_members_as_percent_of_their_mean_size": 5.9}, "PBEsol against r²SCAN+rVV10": {"on_each_member's_sign": {"agree": 2, "disagree": 0}, "on_each_pair's_order": {"agree": 1, "disagree": 0}, "mean_difference": -3.5, "mean_absolute_difference_as_percent_of_the_mean_size": 0.9, "mean_absolute_difference_in_changes_between_members_as_percent_of_their_mean_size": 5.9}}}]}